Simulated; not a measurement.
{"formula": "VOF2", "space_group": "P1", "property": "piezoelectric response", "method": {"name": "r²SCAN+U (U = 1 eV on V), from the Berry phases and stresses of strained cells, the Born charges and the vibrations at Γ, at 0 K, with those charges from Berry phases, and with the electronic permittivity in HSE06, in its magnetic order", "program": "dft", "known_error": "In our tests of r²SCAN on three crystals like wurtzite, d₃₃ was 2 to 20% from the measured one, and a soft crystal's coefficients, or those whose electrons' and atoms' parts largely cancel, can be much further off; none of those tests was on a magnet."}, "notes": ["Perturbation theory here doesn't take r²SCAN with spin, so the electronic permittivity, on which k² and g rest in part, is HSE06's. In our tests HSE06's electronic permittivity was 5% below the measured one in MnO, and 7 to 25% below PBEsol+U's in four oxides.", "The coefficients are the independent ones of one domain, in Voigt's notation, with x along a and y in the plane of a and b. e is for a held strain, and d for a free crystal. Both change sign in the inverted crystal.", "The remaining notes are on the crystal's structure and ground state.", "In our tests on five chlorides and bromides, the gap in r²SCAN with a U was up to 1.5 eV too narrow. We have tested no fluoride, whose gap may be several eV too narrow.", "r²SCAN+U can choose the wrong magnetic order, or give one to a crystal that really has none."], "caution": "The crystal's structure or ground state is in some doubt; see the notes after the results.", "structure": {"cell": {"a": 5.136, "b": 5.128, "c": 13.11, "alpha": 90.09, "beta": 90.34, "gamma": 119.9}, "sites": [["V", "1a", 0, 0, 0], ["V", "1a", 0.0142, -0.0019, 0.4939], ["V", "1a", 0.3268, 0.7071, 0.3278], ["V", "1a", 0.3669, 0.6686, 0.8375], ["V", "1a", 0.628, 0.327, 0.1631], ["V", "1a", 0.7344, 0.3616, 0.6661], ["O", "1a", -0.0092, 0.5724, 0.7501], ["O", "1a", 0.0774, 0.7757, 0.4196], ["O", "1a", 0.3488, 0.2581, 0.0862], ["O", "1a", 0.411, -0.0044, 0.2524], ["O", "1a", 0.6521, 0.7494, 0.914], ["O", "1a", 0.9156, 0.2686, 0.5856], ["F", "1a", 0.0665, 0.3317, 0.9157], ["F", "1a", 0.2543, 0.9297, 0.9134], ["F", "1a", 0.2509, 0.3582, 0.4174], ["F", "1a", 0.3376, 0.106, 0.5858], ["F", "1a", 0.4108, 0.4056, 0.7472], ["F", "1a", 0.5805, -0.0019, 0.7422], ["F", "1a", 0.5965, 0.5976, 0.2565], ["F", "1a", 0.6553, 0.9356, 0.4223], ["F", "1a", 0.7469, 0.0758, 0.0867], ["F", "1a", 0.7469, 0.6807, 0.5886], ["F", "1a", 0.9349, 0.6725, 0.0865], ["F", "1a", 0.9933, 0.4112, 0.2503]], "relaxed_in": "r²SCAN+U (U = 1 eV on V)", "starting_structure": "a calculated one from the Materials Project"}, "values": {"largest_longitudinal_e_C_per_m2": 0.84, "largest_longitudinal_d_pC_per_N": 6.9, "largest_shear_d_pC_per_N": 9.9, "size_of_hydrostatic_d_pC_per_N": 8.3, "largest_longitudinal_g_mV_m_per_N": 83.3, "largest_thickness_coupling_k2_percent": 5.4, "largest_shear_thickness_coupling_k2_percent": 7.0, "largest_clamped_film_e31f_C_per_m2": 0.4, "largest_harvesting_figure_GPa": 1.8, "e_C_per_m2": {"e11": 0.36, "e12": 0.01, "e13": 0.15, "e14": 0.12, "e15": -0.07, "e16": -0.06, "e21": -0.13, "e22": 0.11, "e23": -0.01, "e24": -0.12, "e25": 0.29, "e26": 0.23, "e31": 0.02, "e32": -0.1, "e33": -0.07, "e34": 0.12, "e35": 0.51, "e36": 0.43}, "d_pC_per_N": {"d11": 5.5, "d12": 2.7, "d13": -0.3, "d14": 0.5, "d15": -0.9, "d16": -0.9, "d21": -1.1, "d22": 0.3, "d23": -0.1, "d24": -1.4, "d25": 4.3, "d26": 2.2, "d31": -0.7, "d32": -1.2, "d33": -0.5, "d34": 1.6, "d35": 7.0, "d36": 4.7}}, "ground_state": {"method": "r²SCAN+U", "program": "dft", "energy_above_hull_meV_per_atom": 26, "magnetic_order": "ferromagnetic", "kind_of_order_is_decided_in_this_method": false}, "notes_on_the_results": {"notes": ["Elastic constants, with the atoms free and no field: C₁₁ = 80.2, C₁₂ = −33.5, C₁₃ = 23.0, C₂₂ = 82.1, C₂₃ = 28.3, C₃₃ = 131, C₄₄ = 61.7, C₅₅ = 56.5 and C₆₆ = 56.1 GPa, among others.", "The longitudinal e is largest in size along (x, y, z) = (−0.67, 0.44, 0.60), at −0.84 C/m². Of that, +0.06 comes from the electrons with the atoms held, and −0.90 from the atoms' shifts.", "A plate's most nearly longitudinal thickness vibration has a coupling k² of up to 5.4%, with the plate's normal along (x, y, z) = (−0.69, 0.50, 0.51). Along it, the static permittivity with the cell held is 9.7, and the stiffness against stretching is 134 GPa. A shear thickness vibration's k² is up to 7.0%, with the normal along (x, y, z) = (−0.03, 0.52, 0.85). Its motion is along (x, y, z) = (1.00, 0.00, −0.03), with an e of 0.76 C/m² in size and a stiffness at zero field of 78.2 GPa. The static permittivity along that normal is 11.1.", "In a film that its substrate holds in the plane, the transverse coefficient e₃₁,f, which is the charge on its faces for a stretch in the plane, is up to 0.40 C/m² in size, with the film's normal along (x, y, z) = (−0.36, −0.36, 0.86). With that normal, e₃₁,f is +0.40 C/m² for a stretch along (x, y, z) = (0.70, 0.51, 0.50), against −0.33 for one across that. Of the +0.40, −0.07 comes from the electrons with the atoms held, and +0.47 from the atoms' shifts, to which the vibration at 172 cm⁻¹ (70% F and 25% O, by kinetic energy) gives +0.35. The harvesting figure e₃₁,f²/ε is up to 1.8 GPa, with the normal along (x, y, z) = (−0.37, −0.37, 0.85), where e₃₁,f is 0.39 C/m² in size and the film's relative permittivity is 9.8.", "In size, the largest longitudinal d is 6.9 pC/N, along (x, y, z) = (−0.81, 0.40, 0.43). The largest voltage coefficient g of a plate with electrodes on its faces, which is d over the free crystal's permittivity, both along its normal, is 83.3 mV m/N, along (x, y, z) = (−0.92, 0.29, 0.28). The largest shear coefficient of any cut is 9.9 pC/N in size, with the field along (x, y, z) = (−0.10, 0.51, 0.85), and the shear in a plane that contains the field. The hydrostatic coefficient, which is the polarisation that an equal pressure on all sides gives, is 8.3 pC/N in size.", "For comparison, the crystal was relaxed again and calculated wholly in PBEsol, with a U of 2.4 eV on V. Its volume there is 3.1% larger. Its gap on the k-mesh is then 1.19 eV. That gives a largest longitudinal e of 0.82 C/m² and d of 8.7 pC/N. That relaxation, and any run in PBEsol with phonons or Berry phases, count in this record's times, but not in its values.", "The remaining notes are on the crystal's structure and ground state.", "The crystal lies 26 meV per atom above another structure of this formula, one from our own calculations in space group Cc.", "The magnetic order is undecided, since the lowest states are too close to rank with confidence."]}, "run_times": {"this_property": ["r²SCAN+U finite-difference Γ-point phonons with their ground state (24 atoms, 72 k-points, spin-polarised): 3.3 h on 16 vCPUs (Intel Xeon).", "r²SCAN+U single point with Berry-phase polarisation, 158 runs (24 atoms, spin-polarised): from 61 s to 6.5 min (both of those: 192 k-points) on 16 vCPUs, summing to 5.1 h.", "HSE06 single point (24 atoms, 40 k-points, spin-polarised): 33 min on 16 vCPUs (Intel Xeon).", "HSE06 DFPT permittivity and Born charges with their ground state (24 atoms, 40 k-points, further k-points of its own for the field's response, spin-polarised): 16 min on 32 vCPUs (Intel Xeon).", "PBEsol+U single point, 3 runs (24 atoms, spin-polarised): from 18 s (40 k-points) to 77 s (140 k-points) on 16 vCPUs (Intel Xeon), summing to 2.0 min.", "PBEsol+U single point, 2 runs (24 atoms, 24 k-points, spin-polarised, light settings): 26 to 39 s each on 4 vCPUs (Intel Xeon).", "PBEsol+U search for the lowest filling of the orbitals, 2 runs (24 atoms, 9 k-points, spin-polarised, light settings): 29 s to 1.7 min each on 4 vCPUs (Intel Xeon).", "PBEsol+U relaxation (24 atoms, 40 k-points, spin-polarised, 8 steps): 68 s on 16 vCPUs (Intel Xeon).", "PBEsol+U single point with band energies, 2 runs (24 atoms, 140 k-points, spin-polarised): 64 s (bands at 59 k-points) and 1.9 min (bands at 136 k-points) on 16 vCPUs (Intel Xeon).", "PBEsol+U DFPT Γ-point phonons, permittivity and Born charges with their ground state (24 atoms, 72 k-points, further k-points of its own for the field's response, spin-polarised): 18 min on 16 vCPUs (Intel Xeon).", "PBEsol+U single point with Berry-phase polarisation, 13 runs (24 atoms, 147 k-points, spin-polarised): 39 s to 2.4 min each on 16 vCPUs, summing to 16 min.", "Together these used 163 vCPU-hours."]}}